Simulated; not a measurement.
{"formula": "Ag6In3Al", "space_group": "P2_1/m", "property": "Bader charges", "method": {"name": "r²SCAN, with Bader's analysis of the density", "program": "our DFT code", "known_error": "In our tests on over 100 crystals, our DFT code's and VASP's mean charges of an element differed by 0.01 e in the median, and by about 0.3 e at most, in perchlorates, where our DFT code's match a calculation with all the electrons."}, "notes": ["Sites are numbered by element in the order of the structure's list, and are given only where an element's atoms differ by 0.05 e or more.", "A Bader charge is not an oxidation state: in a salt it's usually smaller, and in an alloy it also counts how the atoms share the space.", "Our own script averages the atoms' charges, and gives any maximum of the density on a bond between two like atoms of a non-metal or metalloid to those atoms.", "Electrons between the atoms, as in an electride, count as an atom's unless the density has a maximum there."], "values": {"mean_charges_e": {"Ag": -0.27, "In": 0.23, "Al": 0.94}, "charges_of_unlike_sites_e": {"Ag1": -0.4, "Ag2": -0.4, "Ag3": -0.16, "Ag4": -0.21, "Ag5": -0.23, "Ag6": -0.23, "In1": 0.18, "In2": 0.31, "In3": 0.2}, "mean_basin_volumes_Å3": {"Ag": 19.2, "In": 20.2, "Al": 12.3}}, "structure": {"cell": {"a": 9.449, "b": 4.235, "c": 9.406, "beta": 91.96}, "sites": [["Ag", "2e", 0.0007, 0.25, 0.2748], ["Ag", "2e", 0.1862, 0.25, 0.6347], ["Ag", "2e", 0.2957, 0.25, 0.3553], ["Ag", "2e", 0.3996, 0.25, 0.0566], ["Ag", "2e", 0.6104, 0.25, 0.4514], ["Ag", "2e", 0.8087, 0.25, 0.8313], ["In", "2e", 0.1027, 0.25, 0.9555], ["In", "2e", 0.5077, 0.25, 0.7384], ["In", "2e", 0.6993, 0.25, 0.1516], ["Al", "2e", 0.8991, 0.25, 0.5487]], "relaxed_in": "r²SCAN", "starting_structure": "a calculated one from the Alexandria database"}, "ground_state": {"method": "r²SCAN", "program": "our DFT code", "energy_above_hull_meV_per_atom": 64, "magnetic_order": "none"}, "run_times": {"this_property": ["Our DFT code, r²SCAN single point with Bader charges (20 atoms, 240 k-points): 51 s on 16 vCPUs (Intel Xeon)."]}}